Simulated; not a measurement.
{"material": "amorphous Ta₀.₆Ge₀.₄O₂.₃ on Ge", "family": "amorphous insulators on silicon, germanium and other cubic channels", "design": {"channel": "Ge", "host": "Ta", "guest": "Ge", "share": 0.4, "nitrogen": 0}, "what": "one periodic stack of amorphous Ta₀.₆Ge₀.₄O₂.₃ and Ge(001), with two interfaces", "formula": "Ta24Ge104O108", "method": "A stack is periodic, with two abrupt interfaces on Ge(001), and has no native oxide, interlayer, hydrogen or fixed charge. The insulator has just enough extra anions to take the electrons of the faces' cut bonds. The insulator was melted and quenched between the faces by the learned potential PET-MAD, with every mass set to 25 u, under restraints that keep the channel whole, its back bonds free of anions, the anions apart and the film unpolarised. Then r²SCAN relaxed it for up to about eight steps at one k-point, with the channel's inner planes held, and lined up the two sides by the potentials at their atoms. The insulator's edges are medians over 6 cells of the glass alone, which PET-MAD quenched and r²SCAN relaxed. They are from PBE0 with 1/ε∞ of exact exchange, in one snapshot of PET-MAD's zero-point and 300 K vibrations. The channel's edges are HSE06's at r²SCAN's lattice, with the valence edge raised as spin–orbit coupling raises r²SCAN's. The code is our DFT code, but for the channel's lattice and spin–orbit shift and the glass's ε∞, which are VASP's.", "check_against_measurements": {"summary": "This method failed its check, against internal photoemission from one group on 12 channels and photoemission from seven groups on silicon. Between channels, a change in the insulator's conduction edge over the channel's valence edge was 0.68 eV off (root mean square), where 0.5 was allowed and predicting no change gives 0.70. A change of insulator was 0.69 eV off for electrons, against 0.64, and 0.87 for holes, against 0.92. Without silica, both were about twice as far off as predicting no change. Against internal photoemission, the conduction edges of insulators other than silica lay 0.5 eV too low on silicon, on average, and 0.5 eV too high on germanium. Barriers for holes were 0.7 eV too high on average, and Al₂O₃'s and HfO₂'s on silicon 0.9 to 2.3 eV too high. Nine of the alloy channels weren't compared, SiGe among them. The channel's gap, which the barrier for electrons subtracts, is unchecked, as are the density, the permittivity and the bonds.", "properties": {}}, "caveats": ["The potential feels no long-range field, and it sets where the ions near the interface end up, and so the interface's dipole. Melting eight pairs again in r²SCAN moved their mean barriers by up to 0.7 eV, and the standard errors leave that out.", "A stack has a gap if r²SCAN gives it over 0.3 eV at its one k-point. The others are averaged in, and the mean is unsound if they are the majority.", "By our own rule, a cell is partly crystallised if its cations' strongest Bragg peak is over half a perfect crystal's. Glassy ones have 0.15 to 0.4 of it, and some lie between.", "The hybrid's gaps of these glasses can miss those of real films by about 2 eV either way. Silica's is 9.9 eV against a measured 8.9 (Afanas'ev and Stesmans, 2000)."], "this_stack": {"electron_barrier_ev": 1.644, "hole_barrier_ev": 3.996, "r2scan_gap_at_one_k_point_ev": 0.928}, "mean_of_all_stacks": {"electron_barrier_ev": 1.838, "hole_barrier_ev": 3.802, "percent_with_a_gap": 90.0}, "partly_crystallised": false, "strongest_bragg_peak_of_the_cations": 0.278, "mean_atom_of_the_channel_faces": {"bonds_to_insulator_anions": 2.125, "bonds_to_insulator_cations": 0.0, "bonds_along_the_face": 0.0, "share_with_under_four_bonds": 0.0}, "largest_force_left_ev_angstrom": 0.086, "quench_ps": 13.8, "structure_from_learned_potential": {"lattice_angstrom": [[11.361, 0.0, 0.0], [0.0, 11.361, 0.0], [0.0, 0.0, 33.137]], "sites_fractional": [["Ge", 0.9883, 0.9854, 0.4296], ["Ge", 0.277, 0.2795, 0.4289], ["Ge", 0.0248, 0.5247, 0.4248], ["Ge", 0.2377, 0.7347, 0.4295], ["Ge", 0.5178, 0.0161, 0.4235], ["Ge", 0.737, 0.2123, 0.4355], ["Ge", 0.4973, 0.4705, 0.4228], ["Ge", 0.7829, 0.7743, 0.4254], ["Ge", 0.1336, 0.3796, 0.3851], ["Ge", 0.3746, 0.1301, 0.3856], ["Ge", 0.1282, 0.8744, 0.3871], ["Ge", 0.3811, 0.6232, 0.3879], ["Ge", 0.6367, 0.3561, 0.3857], ["Ge", 0.8781, 0.1227, 0.3873], ["Ge", 0.6302, 0.8743, 0.3845], ["Ge", 0.8801, 0.6253, 0.3836], ["Ge", 0.0019, 0.252, 0.345], ["Ge", 0.2494, 0.0021, 0.3444], ["Ge", 0.0035, 0.7535, 0.3425], ["Ge", 0.2549, 0.505, 0.3426], ["Ge", 0.5015, 0.2477, 0.342], ["Ge", 0.7532, 0.0021, 0.3427], ["Ge", 0.5011, 0.7492, 0.3441], ["Ge", 0.7494, 0.4974, 0.3442], ["Ge", 0.125, 0.125, 0.3], ["Ge", 0.375, 0.375, 0.3], ["Ge", 0.125, 0.625, 0.3], ["Ge", 0.375, 0.875, 0.3], ["Ge", 0.625, 0.125, 0.3], ["Ge", 0.875, 0.375, 0.3], ["Ge", 0.625, 0.625, 0.3], ["Ge", 0.875, 0.875, 0.3], ["Ge", 0.0, 0.0, 0.2571], ["Ge", 0.25, 0.25, 0.2571], ["Ge", 0.0, 0.5, 0.2571], ["Ge", 0.25, 0.75, 0.2571], ["Ge", 0.5, 0.0, 0.2571], ["Ge", 0.75, 0.25, 0.2571], ["Ge", 0.5, 0.5, 0.2571], ["Ge", 0.75, 0.75, 0.2571], ["Ge", 0.125, 0.375, 0.2143], ["Ge", 0.375, 0.125, 0.2143], ["Ge", 0.125, 0.875, 0.2143], ["Ge", 0.375, 0.625, 0.2143], ["Ge", 0.625, 0.375, 0.2143], ["Ge", 0.875, 0.125, 0.2143], ["Ge", 0.625, 0.875, 0.2143], ["Ge", 0.875, 0.625, 0.2143], ["Ge", 0.0, 0.25, 0.1714], ["Ge", 0.25, 0.0, 0.1714], ["Ge", 0.0, 0.75, 0.1714], ["Ge", 0.25, 0.5, 0.1714], ["Ge", 0.5, 0.25, 0.1714], ["Ge", 0.75, 0.0, 0.1714], ["Ge", 0.5, 0.75, 0.1714], ["Ge", 0.75, 0.5, 0.1714], ["Ge", 0.125, 0.125, 0.1286], ["Ge", 0.375, 0.375, 0.1286], ["Ge", 0.125, 0.625, 0.1286], ["Ge", 0.375, 0.875, 0.1286], ["Ge", 0.625, 0.125, 0.1286], ["Ge", 0.875, 0.375, 0.1286], ["Ge", 0.625, 0.625, 0.1286], ["Ge", 0.875, 0.875, 0.1286], ["Ge", 0.9974, 0.0101, 0.0855], ["Ge", 0.25, 0.2524, 0.0821], ["Ge", 0.0012, 0.5015, 0.0814], ["Ge", 0.2422, 0.7514, 0.0864], ["Ge", 0.4986, 0.0021, 0.0878], ["Ge", 0.743, 0.2611, 0.0846], ["Ge", 0.5008, 0.4962, 0.0825], ["Ge", 0.7504, 0.7451, 0.0864], ["Ge", 0.1147, 0.3688, 0.0349], ["Ge", 0.3643, 0.1029, 0.0422], ["Ge", 0.1188, 0.8813, 0.0435], ["Ge", 0.3592, 0.6189, 0.0447], ["Ge", 0.6174, 0.3678, 0.0337], ["Ge", 0.8786, 0.1462, 0.0442], ["Ge", 0.6254, 0.8745, 0.0484], ["Ge", 0.8619, 0.6248, 0.0385], ["Ge", 0.9511, 0.2753, 0.9837], ["Ge", 0.2469, 0.9461, 0.988], ["Ge", 0.955, 0.7948, 0.0036], ["Ge", 0.25, 0.5017, 0.9911], ["Ge", 0.5266, 0.1819, 0.998], ["Ge", 0.7513, 0.0074, 0.0101], ["Ge", 0.4663, 0.7754, 0.0119], ["Ge", 0.7496, 0.4968, 0.9869], ["O", 0.779, 0.6241, 0.8198], ["O", 0.7154, 0.8185, 0.9384], ["O", 0.4887, 0.7016, 0.4655], ["O", 0.3949, 0.8959, 0.9877], ["O", 0.6219, 0.1123, 0.4459], ["O", 0.2694, 0.2422, 0.9017], ["O", 0.7623, 0.7631, 0.6675], ["O", 0.8311, 0.4707, 0.8783], ["O", 0.6154, 0.4374, 0.8305], ["O", 0.4398, 0.19, 0.5424], ["O", 0.1343, 0.7183, 0.6625], ["Ta", 0.2835, 0.5824, 0.5566], ["Ta", 0.083, 0.993, 0.7563], ["O", 0.1343, 0.1474, 0.7619], ["O", 0.7777, 0.4939, 0.5959], ["Ta", 0.2618, 0.0589, 0.6601], ["O", 0.8759, 0.1602, 0.9538], ["Ta", 0.4813, 0.8851, 0.7218], ["O", 0.2696, 0.9634, 0.8649], ["O", 0.7452, 0.7129, 0.4758], ["O", 0.4672, 0.2117, 0.9489], ["O", 0.1887, 0.8575, 0.9487], ["O", 0.3794, 0.4446, 0.5403], ["Ta", 0.7018, 0.6035, 0.7729], ["O", 0.9749, 0.7912, 0.6066], ["Ta", 0.1413, 0.7196, 0.9202], ["O", 0.504, 0.684, 0.969], ["Ge", 0.6456, 0.6664, 0.6718], ["Ta", 0.0973, 0.1735, 0.5123], ["O", 0.7631, 0.0458, 0.8031], ["O", 0.6971, 0.5692, 0.9407], ["O", 0.6215, 0.5744, 0.5362], ["Ta", 0.6817, 0.3712, 0.7165], ["Ge", 0.8108, 0.1421, 0.5302], ["O", 0.2807, 0.7169, 0.8885], ["O", 0.2765, 0.7918, 0.4765], ["O", 0.6737, 0.2008, 0.7298], ["O", 0.9215, 0.9685, 0.7474], ["O", 0.9755, 0.7748, 0.7081], ["O", 0.2836, 0.5193, 0.6102], ["O", 0.8634, 0.9158, 0.9845], ["Ge", 0.4478, 0.3306, 0.5646], ["O", 0.0385, 0.6739, 0.8147], ["O", 0.1354, 0.3971, 0.7744], ["O", 0.9111, 0.2346, 0.7846], ["O", 0.1594, 0.8946, 0.7948], ["O", 0.6533, 0.3423, 0.6597], ["O", 0.3511, 0.3049, 0.7764], ["O", 0.6436, 0.0868, 0.9811], ["O", 0.87, 0.8889, 0.4484], ["O", 0.451, 0.9469, 0.4637], ["Ta", 0.6422, 0.0813, 0.7662], ["O", 0.2067, 0.2389, 0.4735], ["O", 0.1151, 0.643, 0.4401], ["O", 0.3751, 0.7904, 0.7496], ["Ta", 0.4088, 0.329, 0.9155], ["Ge", 0.6062, 0.6314, 0.4879], ["O", 0.8526, 0.3551, 0.7089], ["O", 0.5373, 0.7555, 0.6922], ["O", 0.0603, 0.3187, 0.7118], ["Ge", 0.0389, 0.4768, 0.5173], ["O", 0.485, 0.85, 0.9046], ["O", 0.3919, 0.9571, 0.6844], ["Ge", 0.3616, 0.8402, 0.8727], ["O", 0.1522, 0.9628, 0.6293], ["Ta", 0.4232, 0.8278, 0.5041], ["Ta", 0.9791, 0.3829, 0.6652], ["O", 0.0769, 0.2822, 0.9503], ["O", 0.0543, 0.5945, 0.8916], ["O", 0.878, 0.3029, 0.6306], ["Ta", 0.4955, 0.3353, 0.8063], ["Ge", 0.3513, 0.0792, 0.564], ["O", 0.4311, 0.8045, 0.8277], ["O", 0.3904, 0.3763, 0.4454], ["O", 0.7488, 0.2077, 0.5722], ["O", 0.0709, 0.0829, 0.9002], ["O", 0.2995, 0.1563, 0.7085], ["Ta", 0.0454, 0.8564, 0.6528], ["Ta", 0.9494, 0.3853, 0.7626], ["O", 0.0139, 0.0311, 0.8211], ["Ta", 0.2615, 0.3717, 0.6398], ["O", 0.1432, 0.9662, 0.7042], ["O", 0.7746, 0.447, 0.7657], ["Ge", 0.0534, 0.6396, 0.7016], ["O", 0.5765, 0.3826, 0.9108], ["O", 0.5392, 0.634, 0.7807], ["Ta", 0.8233, 0.8641, 0.7103], ["Ge", 0.1653, 0.1703, 0.9305], ["O", 0.206, 0.2044, 0.6421], ["Ge", 0.888, 0.1241, 0.8203], ["O", 0.6696, 0.5482, 0.7057], ["O", 0.3442, 0.4404, 0.9506], ["O", 0.5971, 0.8225, 0.5186], ["O", 0.1834, 0.5257, 0.514], ["Ta", 0.2311, 0.2765, 0.7392], ["O", 0.2909, 0.5977, 0.8027], ["Ta", 0.5867, 0.7301, 0.924], ["O", 0.755, 0.7474, 0.5729], ["O", 0.9638, 0.4753, 0.4706], ["O", 0.3693, 0.0585, 0.6155], ["Ta", 0.6685, 0.4886, 0.8826], ["O", 0.7949, 0.2264, 0.4854], ["O", 0.6113, 0.504, 0.4581], ["O", 0.5537, 0.3907, 0.7527], ["O", 0.9628, 0.57, 0.5507], ["Ge", 0.4018, 0.699, 0.7916], ["O", 0.9867, 0.5479, 0.7433], ["O", 0.3945, 0.6952, 0.5426], ["O", 0.1, 0.3899, 0.6265], ["O", 0.4155, 0.3476, 0.8564], ["O", 0.8646, 0.4001, 0.9699], ["O", 0.8639, 0.1875, 0.8672], ["O", 0.1798, 0.6137, 0.9628], ["O", 0.7572, 0.9968, 0.5271], ["O", 0.9697, 0.5464, 0.6672], ["Ta", 0.7661, 0.8339, 0.5243], ["Ge", 0.685, 0.6119, 0.5821], ["Ta", 0.9294, 0.5961, 0.8544], ["O", 0.1635, 0.7037, 0.5643], ["O", 0.9584, 0.1184, 0.5389], ["O", 0.2387, 0.0893, 0.9669], ["O", 0.8495, 0.7237, 0.881], ["O", 0.9735, 0.7576, 0.9494], ["O", 0.1764, 0.6364, 0.7357], ["O", 0.0479, 0.3272, 0.529], ["O", 0.0545, 0.0628, 0.4692], ["O", 0.4953, 0.0041, 0.7642], ["Ge", 0.123, 0.9348, 0.8467], ["O", 0.5822, 0.634, 0.8775], ["Ge", 0.0117, 0.7161, 0.562], ["O", 0.5931, 0.6228, 0.6242], ["O", 0.934, 0.8012, 0.5258], ["Ge", 0.9164, 0.1034, 0.9081], ["O", 0.6703, 0.9484, 0.7241], ["O", 0.5905, 0.3702, 0.5754], ["Ta", 0.13, 0.568, 0.785], ["O", 0.57, 0.1919, 0.8045], ["O", 0.3939, 0.3096, 0.6137], ["O", 0.2058, 0.116, 0.5489], ["O", 0.7637, 0.735, 0.7475], ["Ge", 0.8614, 0.8279, 0.9192], ["O", 0.902, 0.944, 0.6676], ["O", 0.2795, 0.3895, 0.6953], ["O", 0.3795, 0.9453, 0.5416], ["O", 0.9714, 0.4665, 0.8138], ["O", 0.0649, 0.8314, 0.8785], ["Ta", 0.7247, 0.3395, 0.6073], ["O", 0.8584, 0.9657, 0.8968]]}, "structure_after_r2scan": {"lattice_angstrom": [[11.361, 0.0, 0.0], [0.0, 11.361, 0.0], [0.0, 0.0, 33.137]], "sites_fractional": [["Ge", 0.9824, 0.9785, 0.4319], ["Ge", 0.2757, 0.2757, 0.4277], ["Ge", 0.0265, 0.5255, 0.4245], ["Ge", 0.2374, 0.7308, 0.4304], ["Ge", 0.5198, 0.0174, 0.4239], ["Ge", 0.7363, 0.2105, 0.4339], ["Ge", 0.4923, 0.4626, 0.4219], ["Ge", 0.7792, 0.7687, 0.4239], ["Ge", 0.1328, 0.3785, 0.3853], ["Ge", 0.3748, 0.1268, 0.3858], ["Ge", 0.1278, 0.8717, 0.389], ["Ge", 0.3801, 0.6203, 0.3889], ["Ge", 0.6353, 0.3544, 0.385], ["Ge", 0.8781, 0.1177, 0.388], ["Ge", 0.6273, 0.8728, 0.3849], ["Ge", 0.8811, 0.6231, 0.3831], ["Ge", 0.001, 0.25, 0.3447], ["Ge", 0.2476, 0.0004, 0.3441], ["Ge", 0.0042, 0.7536, 0.3422], ["Ge", 0.2543, 0.5041, 0.3423], ["Ge", 0.4999, 0.2453, 0.3414], ["Ge", 0.7521, 1.0, 0.3426], ["Ge", 0.4988, 0.747, 0.3437], ["Ge", 0.7482, 0.4963, 0.3433], ["Ge", 0.125, 0.125, 0.3], ["Ge", 0.375, 0.375, 0.3], ["Ge", 0.125, 0.625, 0.3], ["Ge", 0.375, 0.875, 0.3], ["Ge", 0.625, 0.125, 0.3], ["Ge", 0.875, 0.375, 0.3], ["Ge", 0.625, 0.625, 0.3], ["Ge", 0.875, 0.875, 0.3], ["Ge", 0.0, 0.0, 0.2571], ["Ge", 0.25, 0.25, 0.2571], ["Ge", 0.0, 0.5, 0.2571], ["Ge", 0.25, 0.75, 0.2571], ["Ge", 0.5, 0.0, 0.2571], ["Ge", 0.75, 0.25, 0.2571], ["Ge", 0.5, 0.5, 0.2571], ["Ge", 0.75, 0.75, 0.2571], ["Ge", 0.125, 0.375, 0.2143], ["Ge", 0.375, 0.125, 0.2143], ["Ge", 0.125, 0.875, 0.2143], ["Ge", 0.375, 0.625, 0.2143], ["Ge", 0.625, 0.375, 0.2143], ["Ge", 0.875, 0.125, 0.2143], ["Ge", 0.625, 0.875, 0.2143], ["Ge", 0.875, 0.625, 0.2143], ["Ge", 0.0, 0.25, 0.1714], ["Ge", 0.25, 0.0, 0.1714], ["Ge", 0.0, 0.75, 0.1714], ["Ge", 0.25, 0.5, 0.1714], ["Ge", 0.5, 0.25, 0.1714], ["Ge", 0.75, 0.0, 0.1714], ["Ge", 0.5, 0.75, 0.1714], ["Ge", 0.75, 0.5, 0.1714], ["Ge", 0.125, 0.125, 0.1286], ["Ge", 0.375, 0.375, 0.1286], ["Ge", 0.125, 0.625, 0.1286], ["Ge", 0.375, 0.875, 0.1286], ["Ge", 0.625, 0.125, 0.1286], ["Ge", 0.875, 0.375, 0.1286], ["Ge", 0.625, 0.625, 0.1286], ["Ge", 0.875, 0.875, 0.1286], ["Ge", 0.9979, 0.0093, 0.086], ["Ge", 0.2501, 0.2515, 0.0823], ["Ge", 0.0014, 0.5025, 0.0814], ["Ge", 0.2411, 0.7502, 0.0863], ["Ge", 0.4964, 0.0035, 0.0886], ["Ge", 0.7439, 0.2615, 0.0851], ["Ge", 0.5001, 0.497, 0.0833], ["Ge", 0.75, 0.7452, 0.087], ["Ge", 0.1164, 0.3686, 0.0349], ["Ge", 0.361, 0.1009, 0.0427], ["Ge", 0.1163, 0.8783, 0.0434], ["Ge", 0.3616, 0.6198, 0.0446], ["Ge", 0.6162, 0.3686, 0.0346], ["Ge", 0.8801, 0.1469, 0.0451], ["Ge", 0.6241, 0.8759, 0.0499], ["Ge", 0.861, 0.6256, 0.0381], ["Ge", 0.9581, 0.2736, 0.9858], ["Ge", 0.251, 0.9492, 0.9918], ["Ge", 0.9484, 0.7982, 0.0041], ["Ge", 0.2523, 0.501, 0.9926], ["Ge", 0.5246, 0.1843, 0.0019], ["Ge", 0.7483, 0.0112, 0.0137], ["Ge", 0.4701, 0.7761, 0.0133], ["Ge", 0.7523, 0.4919, 0.9893], ["O", 0.7857, 0.6144, 0.8179], ["O", 0.7258, 0.8097, 0.9371], ["O", 0.4971, 0.7014, 0.4651], ["O", 0.3971, 0.8913, 0.9874], ["O", 0.6211, 0.1139, 0.4475], ["O", 0.2733, 0.2363, 0.9024], ["O", 0.7732, 0.7594, 0.667], ["O", 0.8359, 0.4655, 0.8783], ["O", 0.6206, 0.4264, 0.8305], ["O", 0.4474, 0.1815, 0.5388], ["O", 0.1379, 0.7063, 0.6614], ["Ta", 0.2903, 0.5816, 0.5548], ["Ta", 0.0922, 0.9865, 0.7558], ["O", 0.14, 0.1424, 0.7601], ["O", 0.7795, 0.4869, 0.5931], ["Ta", 0.2687, 0.0511, 0.6594], ["O", 0.8807, 0.159, 0.9548], ["Ta", 0.4892, 0.8773, 0.7208], ["O", 0.2748, 0.9535, 0.8666], ["O", 0.7485, 0.6989, 0.4739], ["O", 0.4611, 0.2141, 0.9531], ["O", 0.1923, 0.8553, 0.9518], ["O", 0.385, 0.4433, 0.5364], ["Ta", 0.7089, 0.5978, 0.7709], ["O", 0.9805, 0.7839, 0.6054], ["Ta", 0.142, 0.7212, 0.9232], ["O", 0.5198, 0.6819, 0.9726], ["Ge", 0.6567, 0.662, 0.6701], ["Ta", 0.1004, 0.1687, 0.5126], ["O", 0.7691, 0.042, 0.8033], ["O", 0.7009, 0.5596, 0.9418], ["O", 0.6212, 0.5674, 0.5353], ["Ta", 0.6864, 0.3648, 0.7158], ["Ge", 0.815, 0.1426, 0.5281], ["O", 0.279, 0.7103, 0.8904], ["O", 0.2838, 0.7864, 0.4773], ["O", 0.6797, 0.1958, 0.7302], ["O", 0.9301, 0.9628, 0.7475], ["O", 0.9836, 0.7685, 0.7077], ["O", 0.2888, 0.512, 0.6081], ["O", 0.8583, 0.9194, 0.9884], ["Ge", 0.4452, 0.324, 0.5596], ["O", 0.0498, 0.6655, 0.8157], ["O", 0.1402, 0.3877, 0.7732], ["O", 0.917, 0.2297, 0.7844], ["O", 0.1658, 0.8897, 0.7957], ["O", 0.6553, 0.3379, 0.6598], ["O", 0.3544, 0.3017, 0.7743], ["O", 0.6405, 0.0901, 0.9845], ["O", 0.8577, 0.8831, 0.4527], ["O", 0.4532, 0.9503, 0.4652], ["Ta", 0.6488, 0.0746, 0.766], ["O", 0.2051, 0.2275, 0.4719], ["O", 0.1134, 0.6429, 0.4429], ["O", 0.3818, 0.7836, 0.749], ["Ta", 0.4097, 0.3256, 0.9168], ["Ge", 0.6101, 0.6214, 0.4863], ["O", 0.8583, 0.3458, 0.7085], ["O", 0.5485, 0.7468, 0.6926], ["O", 0.0648, 0.3157, 0.7106], ["Ge", 0.0456, 0.474, 0.5156], ["O", 0.4894, 0.8336, 0.9054], ["O", 0.4007, 0.9489, 0.6833], ["Ge", 0.366, 0.8285, 0.8737], ["O", 0.1631, 0.9505, 0.6289], ["Ta", 0.4327, 0.8261, 0.5031], ["Ta", 0.9789, 0.3738, 0.6636], ["O", 0.0777, 0.285, 0.9493], ["O", 0.0498, 0.5958, 0.8941], ["O", 0.8735, 0.2948, 0.6306], ["Ta", 0.4973, 0.3287, 0.8058], ["Ge", 0.3576, 0.0741, 0.5625], ["O", 0.4326, 0.792, 0.8284], ["O", 0.3865, 0.3717, 0.4465], ["O", 0.7436, 0.2098, 0.5685], ["O", 0.0726, 0.0815, 0.9004], ["O", 0.313, 0.1463, 0.7089], ["Ta", 0.0525, 0.8468, 0.6513], ["Ta", 0.9565, 0.3773, 0.7611], ["O", 0.0221, 0.0292, 0.8213], ["Ta", 0.2582, 0.3652, 0.6362], ["O", 0.1532, 0.9583, 0.7042], ["O", 0.7813, 0.4399, 0.7646], ["Ge", 0.0578, 0.6313, 0.701], ["O", 0.5801, 0.3717, 0.9113], ["O", 0.547, 0.6295, 0.7807], ["Ta", 0.8323, 0.8603, 0.7099], ["Ge", 0.1647, 0.1703, 0.931], ["O", 0.2023, 0.1953, 0.6457], ["Ge", 0.8948, 0.1193, 0.8205], ["O", 0.6812, 0.5443, 0.7045], ["O", 0.3446, 0.4396, 0.9511], ["O", 0.6087, 0.8248, 0.5167], ["O", 0.1892, 0.5268, 0.5125], ["Ta", 0.2387, 0.2696, 0.7358], ["O", 0.2991, 0.5863, 0.8011], ["Ta", 0.5972, 0.7178, 0.9255], ["O", 0.7707, 0.7384, 0.5661], ["O", 0.9663, 0.4711, 0.4703], ["O", 0.3738, 0.0589, 0.6148], ["Ta", 0.6719, 0.4771, 0.8827], ["O", 0.8009, 0.2261, 0.4836], ["O", 0.6048, 0.4917, 0.4587], ["O", 0.5604, 0.3882, 0.7523], ["O", 0.9713, 0.5653, 0.5504], ["Ge", 0.4074, 0.6908, 0.7905], ["O", 0.9906, 0.5437, 0.7435], ["O", 0.4034, 0.6925, 0.5427], ["O", 0.098, 0.3812, 0.6238], ["O", 0.4213, 0.3367, 0.8562], ["O", 0.8673, 0.397, 0.9732], ["O", 0.8682, 0.1857, 0.8667], ["O", 0.1765, 0.6119, 0.9649], ["O", 0.7698, 0.995, 0.5258], ["O", 0.9711, 0.5369, 0.6673], ["Ta", 0.7784, 0.8333, 0.5175], ["Ge", 0.6941, 0.6111, 0.5785], ["Ta", 0.9353, 0.5889, 0.854], ["O", 0.1702, 0.7003, 0.5648], ["O", 0.9604, 0.1276, 0.542], ["O", 0.2252, 0.0905, 0.9702], ["O", 0.8519, 0.7218, 0.8767], ["O", 0.972, 0.7636, 0.9496], ["O", 0.1813, 0.6273, 0.7349], ["O", 0.0604, 0.3263, 0.5289], ["O", 0.0446, 0.0534, 0.4729], ["O", 0.5052, 0.9912, 0.7646], ["Ge", 0.1284, 0.9305, 0.8472], ["O", 0.5857, 0.6205, 0.8789], ["Ge", 0.0181, 0.7126, 0.5598], ["O", 0.6064, 0.6245, 0.6221], ["O", 0.9477, 0.8002, 0.5235], ["Ge", 0.9185, 0.1037, 0.9086], ["O", 0.6809, 0.9448, 0.7232], ["O", 0.5776, 0.3657, 0.5807], ["Ta", 0.1353, 0.5583, 0.7844], ["O", 0.5709, 0.1849, 0.8035], ["O", 0.3686, 0.2898, 0.6042], ["O", 0.2112, 0.1106, 0.549], ["O", 0.7725, 0.732, 0.7472], ["Ge", 0.8679, 0.8251, 0.9146], ["O", 0.9135, 0.9385, 0.6673], ["O", 0.2868, 0.3805, 0.692], ["O", 0.3871, 0.9365, 0.5438], ["O", 0.981, 0.4601, 0.813], ["O", 0.0644, 0.8325, 0.8802], ["Ta", 0.7227, 0.3359, 0.6055], ["O", 0.857, 0.9673, 0.8966]]}, "definitions": "The barrier for holes is the channel's valence edge less the insulator's, and that for electrons is the insulator's conduction edge less the channel's. By our own rule, the glass's valence edge passes over one filled level for every 20 anions, which in oxides usually puts it 0.2 to 0.7 eV under the highest, and with nitrogen can put it further. Its conduction edge passes over up to as many empty levels that are spread over fewer than ten atoms.", "run_times": ["r²SCAN and HSE06 on the channel's crystal in our DFT code (8 atoms): 44 s on 16 vCPUs (Intel Xeon).", "melt, quench and vibrations of the glass with PET-MAD, 6 runs (99 atoms): 1,919 to 2,270 s each on 4 vCPUs (AMD EPYC).", "r²SCAN relaxation of the glass in our DFT code, 6 runs (99 atoms): 188 to 647 s each on 16 vCPUs (AMD EPYC, Intel Xeon).", "levels of the glass in our DFT code, once with HSE06 and twice with dielectric-dependent PBE0, 6 runs (99 atoms): 262 to 554 s each on 16 vCPUs (AMD EPYC, Intel Xeon).", "melt and quench of the insulator on the channel with PET-MAD, 10 runs (236 atoms): 739 to 1,341 s each on 16 vCPUs (AMD EPYC, Intel Xeon).", "r²SCAN relaxation of the stack in our DFT code, 10 runs (236 atoms): 302 to 1,204 s each on 16 vCPUs (AMD EPYC, Intel Xeon)."]}